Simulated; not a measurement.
{"formula": "BaSO4", "space_group": "Pnma", "property": "Seebeck coefficient against doping and temperature", "of": {"carriers": "holes"}, "method": {"name": "Boltzmann equation at a constant relaxation time, on r²SCAN's bands with spin–orbit coupling", "program": "The DFT code and BoltzTraP2 26.3.1", "known_error": "In our only tests with gaps over 1 eV in r²SCAN, on three oxides and TiCoSb, whose gaps reach 2.2 eV, it fell short of all 14 measured coefficients, typically by a third. Our checks add no k-points between the lines that a note describes, so a value can occasionally be off by several times what they show, above all where many bands cross near an edge, as in a supercell."}, "notes": ["Each mass is that of one parabolic band with as many holes and the same conductivity or Seebeck coefficient.", "The values without an axis are for grains of all orientations side by side.", "While one sign of carrier conducts, the coefficient depends on how the relaxation time changes with energy, and not on its length. The second set of values has scattering in proportion to the density of states, which in doped crystals missed measurements by more, nearly always falling short, and sometimes had the wrong sign.", "Doping only moves the Fermi level in the static crystal's bands, which is crude at 10²¹ per cm³. Phonon drag and polarons are left out, and whether the crystal can be so doped or so heated isn't calculated.", "The remaining notes are on the crystal's structure and ground state.", "The gap in r²SCAN is typically 20 to 30% too narrow, by our tests."], "caution": "Some of these results are doubtful; see the notes after them.", "structure": {"cell": {"a": 8.905, "b": 5.454, "c": 7.177}, "sites": [["Ba", "4c", 0.1845, 0.25, 0.1577], ["S", "4c", 0.0635, 0.25, 0.6906], ["O", "4c", 0.1851, 0.25, 0.5502], ["O", "4c", 0.4135, 0.25, 0.8942], ["O", "8d", 0.0807, 0.0291, 0.8115]], "relaxed_in": "r²SCAN", "starting_structure": "a calculated one from the Materials Project"}, "values": {"net_doping_per_cm3": [1e+18, 1e+19, 1e+20, 1e+21], "seebeck_coefficient_microvolt_per_K": {"300 K": [776, 577, 380, 192], "600 K": [868, 670, 472, 276], "900 K": [913, 714, 516, 319]}, "seebeck_coefficient_with_scattering_by_density_of_states_microvolt_per_K": {"300 K": [711, 513, 315, 126], "600 K": [822, 624, 426, 234], "900 K": [888, 689, 491, 297]}, "seebeck_coefficient_by_axis_microvolt_per_K": {"a": {"300 K": [828, 630, 432, 236], "600 K": [881, 683, 484, 286], "900 K": [914, 715, 517, 318]}, "b": {"300 K": [770, 572, 375, 187], "600 K": [872, 674, 476, 282], "900 K": [920, 722, 524, 327]}, "c": {"300 K": [762, 563, 366, 177], "600 K": [855, 656, 458, 263], "900 K": [901, 702, 504, 307]}}, "conductivity_over_relaxation_time_1e18_per_ohm_m_s": {"300 K": [0.003, 0.03, 0.29, 2.5], "600 K": [0.0016, 0.016, 0.16, 1.5], "900 K": [0.0012, 0.012, 0.12, 1.2]}, "conductivity_over_relaxation_time_by_axis_1e18_per_ohm_m_s": {"a": {"300 K": [0.0013, 0.013, 0.13, 1.3], "600 K": [0.00093, 0.0093, 0.093, 0.9], "900 K": [0.00074, 0.0073, 0.073, 0.72]}, "b": {"300 K": [0.0042, 0.042, 0.41, 3.5], "600 K": [0.0023, 0.023, 0.23, 2.1], "900 K": [0.0018, 0.018, 0.18, 1.8]}, "c": {"300 K": [0.0034, 0.034, 0.33, 2.8], "600 K": [0.0017, 0.017, 0.17, 1.5], "900 K": [0.0012, 0.012, 0.12, 1.2]}}, "fermi_level_below_the_valence_band_top_eV": {"300 K": [-0.18, -0.12, -0.06, 0.0], "600 K": [-0.43, -0.31, -0.19, -0.06], "900 K": [-0.68, -0.51, -0.33, -0.14]}, "conductivity_mass_in_electron_masses": {"300 K": [9.4, 9.5, 9.6, 11], "600 K": [17, 17, 17, 18], "900 K": [23, 23, 23, 23]}, "seebeck_mass_in_electron_masses": {"300 K": [8.9, 8.9, 8.9, 8.9], "600 K": [9.1, 9.1, 9.1, 9.1], "900 K": [8.6, 8.6, 8.6, 8.5]}, "highest_power_factor_over_relaxation_time_1e10_W_per_m_K2_s": {"300 K": 9.2, "600 K": 12, "900 K": 12}, "doping_at_that_power_factor_per_cm3": {"300 K": 1e+21, "600 K": 1e+21, "900 K": 1e+21}, "seebeck_coefficient_at_that_power_factor_microvolt_per_K": {"300 K": 192, "600 K": 276, "900 K": 319}, "gap_of_these_bands_eV": 7.02}, "ground_state": {"method": "r²SCAN", "program": "dft", "energy_above_hull_meV_per_atom": 0, "magnetic_order": "none"}, "notes_on_the_results": {"notes": ["The holes are so heavy that they may hop rather than move in bands, which the calculation assumes.", "The bands have a gap of 7.02 eV, against a gap of 7.01 eV without spin–orbit coupling.", "Within 0.3 eV of their top, the valence bands have maxima at a point near k = (0.06, 0, 0.33) (2 valleys), at the zone-boundary point k = (0.5, 0, 0.5) (one valley, 0.01 eV lower), at the zone-boundary point k = (0, 0.5, 0.5) (one valley, 0.04 eV lower), at a point near k = (0, 0.14, 0.47) (2 valleys, shared by 2 bands, 0.10 eV lower) and further off at other points. Here k is in the reciprocal axes of the conventional cell. Valleys with a barrier of under 15 meV between them count as one. Where two bands cross, the interpolation can make the crossing look like a valley.", "The sums count the calculated bands' states within 1.2 eV of the band edges, with BoltzTraP2's limit on the Fermi function's argument (fd._FD_XMAX) set to 60. For the second set, our script finds the mean squared velocity at each energy in bins of 0.005 meV, on up to eight randomly shifted k-meshes.", "BoltzTraP2 interpolated the bands from 254 k-points that symmetry leaves distinct, and misses further points near the edges by about 2 meV. The crystal's lattice planes lie up to 8.9 Å apart, so each k-point near a band edge was put on a line of 12 across the zone, at right angles to those planes. As a check, the sums were repeated with lines of half as many, and with a Fourier series that is smoother from one line to the next, each time with other random shifts. That changes the given tables of Seebeck coefficients and conductivities by 4% or less, with a coefficient's size taken as at least 86 μV/K and at most 500.", "The highest power factor is sought among the dopings of 10¹⁷ to 10²¹ per cm³ that give the coefficient the carriers' own sign, and leave the Fermi level within 0.5 eV of the gap. At 300, 600 and 900 K it is still rising at one of those limits.", "The remaining notes are on the crystal's structure and ground state.", "The crystal's relaxation began in space group P2_12_12_1 with 24 atoms in the primitive cell, and ended within 0.03 Å of the higher symmetry of space group Pnma.", "Learned potentials relaxed some other structures of this formula and put them higher, and DFT didn't calculate them, so one may still be lower."]}, "run_times": {"this_property": ["r²SCAN+SOC single point with band energies, 3 runs (24 atoms, 36 k-points): from 36 s (bands at 25 k-points) to 90 s (bands at 60 k-points) on 16 vCPUs (AMD EPYC), summing to 2.9 min.", "r²SCAN+SOC single point with band energies (24 atoms, 36 k-points, bands at 177 k-points): 10 min on 16 vCPUs (Intel Xeon).", "BoltzTraP2, band interpolation and Boltzmann transport, 3 runs (24 atoms, 21 bands): from 19 s (170 irreducible k-points) to 26 s (254 irreducible k-points) on 4 vCPUs (AMD EPYC), summing to 70 s.", "BoltzTraP2, band interpolation and search for valleys (24 atoms, 21 bands, 83 irreducible k-points): 4 s on 4 vCPUs (Intel Xeon).", "Together these used 3.6 vCPU-hours."]}}